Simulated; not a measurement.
{"formula": "Rh3SnH", "space_group": "Pm-3m", "property": "electric field gradients and quadrupole couplings", "method": {"name": "r²SCAN", "program": "dft", "known_error": "In our tests on 74 crystals, 83 quadrupole couplings of various elements lay typically 10% from the measured ones, and within 25% four times in five, though small ones can be far off."}, "notes": ["The gradients are for atoms at rest. Vzz is the tensor's principal value of largest size.", "Spin–orbit coupling is left out, which can move the gradients at and beside Sn. In our tests it moved some heavy elements' by next to nothing, and Bi's in Bi₂Se₃ by over half.", "Our tests had no ²H."], "values": {"sites": {"Rh": {"Vzz_1e21_V_per_m2": -2.27, "asymmetry": 0.0, "Vzz_axis": "along ⟨100⟩ (towards a neighbouring H)"}, "Sn": {"Vzz_1e21_V_per_m2": 0.0}, "H": {"Vzz_1e21_V_per_m2": 0.0}}}, "structure": {"cell": {"a": 3.968}, "sites": [["Rh", "3c", 0, 0.5, 0.5], ["Sn", "1a", 0, 0, 0], ["H", "1b", 0.5, 0.5, 0.5]], "relaxed_in": "r²SCAN", "starting_structure": "a calculated one, made by putting other elements into a structure from the Materials Project or the Crystallography Open Database and relaxing it with the learned potential PET-OMat"}, "ground_state": {"method": "r²SCAN", "program": "dft", "energy_above_hull_meV_per_atom": 0, "magnetic_order": "none"}, "notes_on_the_results": {"notes": ["Among the atoms of Rh, Vzz lies along 3 different directions.", "By Löwdin's projections, Rh's d orbitals hold 8.36 electrons, and dxy + dx²−y² − (dxz + dyz)/2 − dz² is +0.12, with z along the axis of Vzz. These counts move charge from anions to cations, so they compare only between sites with like neighbours, and to about 0.03 electron. A positive imbalance makes Vzz more positive, but uneven p orbitals, which aren't counted, often outweigh it."]}, "run_times": {"this_property": ["r²SCAN single point with electric field gradients, 2 runs (5 atoms): 5 s (3,456 k-points) and 6 s (6,912 k-points) on 4 vCPUs (AMD EPYC).", "r²SCAN single point (5 atoms, 1,372 k-points): 2 s on 4 vCPUs (AMD EPYC).", "Together these used 52 vCPU-seconds."]}}